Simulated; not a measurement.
{"formula": "C12H12Cl4Cu2N6", "space_group": "C2/c", "property": "band gap and magnetic moments under pressure", "method": {"name": "r²SCAN+rVV10, from cells of slightly less and more volume with the shape and atoms relaxed, at 0 K", "program": "dft", "known_error": "In our tests of r²SCAN on nine mostly stiff crystals without moments, the gap's dE/d ln V was on average 1.0 eV from the measured one and its dE/dP 7 meV per GPa, though a soft crystal's error per GPa can be many times that, and those tests say nothing of a magnet's slopes."}, "notes": ["Its molecules, chains or layers are only weakly bound to one another, so the modulus, and any slope per GPa, is rough.", "The remaining notes are on the crystal's structure and ground state.", "r²SCAN binds monovalent Cu in halides too weakly against divalent Cu and the metal, by 0.3 to 0.5 eV for each Cu atom in our tests against measurement. So it makes the real CuCl, CuBr and CuI unstable, and halides with less Cu too stable.", "Without a U, the gap in r²SCAN+rVV10 of a compound with moments on an open d shell can be several times too narrow.", "r²SCAN+rVV10 can choose the wrong magnetic order, or give one to a crystal that really has none."], "caution": "Some of these results are doubtful; see the notes after them.", "values": {"gap_slope_with_pressure_meV_per_GPa": -23.6, "gap_slope_with_log_volume_eV": 0.24, "least_direct_gap_slope_with_log_volume_eV": 0.13, "log_moment_slope_with_log_volume": 0.04, "hydrostatic_bulk_modulus_GPa": 10.1}, "structure": {"cell": {"a": 15.321, "b": 7.832, "c": 15.164, "beta": 115.75}, "sites": [["Cu", "8f", 0.1318, 0.1683, 0.4071], ["C", "8f", 0.0135, 0.1869, 0.6153], ["C", "8f", 0.0303, 0.2968, 0.0699], ["C", "8f", 0.0494, 0.3414, 0.1709], ["C", "8f", 0.0755, 0.2621, 0.9388], ["C", "8f", 0.0776, 0.1682, 0.5734], ["C", "8f", 0.0974, 0.3212, 0.0326], ["N", "8f", 0.0139, 0.281, 0.2997], ["N", "8f", 0.0556, 0.2189, 0.4822], ["N", "8f", 0.1259, 0.4351, 0.2253], ["H", "8f", 0.035, 0.1392, 0.6888], ["H", "8f", 0.1285, 0.2742, 0.9099], ["H", "8f", 0.1477, 0.1085, 0.6126], ["H", "8f", 0.147, 0.4457, 0.2985], ["H", "8f", 0.1668, 0.3814, 0.0751], ["H", "8f", 0.1767, 0.4663, 0.2019], ["Cl", "8f", 0.1801, 0.0419, 0.3029], ["Cl", "8f", 0.2421, 0.4551, 0.4614]], "relaxed_in": "r²SCAN+rVV10", "starting_structure": "a measured one from the Crystallography Open Database"}, "ground_state": {"method": "r²SCAN+rVV10", "program": "dft", "energy_above_hull_meV_per_atom": 215, "band_gap_eV": 1.23, "magnetic_order": "antiferromagnetic"}, "notes_on_the_results": {"notes": ["With 2% less and more volume (steps of 0.02 in ln V), and the shape and atoms relaxed, in the same magnetic order, the pressure changes by +0.23 and −0.18 GPa, which is a bulk modulus of 10.1 GPa. Each 1% of volume changes a by −0.16%, b by 1.08% and c by 0.18%, and the angles too.", "The r²SCAN+rVV10 gap changes by −5 meV when squeezed and by +5 meV when stretched, so dE/d ln V is 0.24 eV and dE/dP is −23.6 meV per GPa.", "The least direct gap changes by −3 meV when squeezed and by +2 meV when stretched, so its dE/d ln V is 0.13 eV and its dE/dP is −13.0 meV per GPa.", "The integral of the spin density's size, which is 0.06 μB per atom, changes by −0.09% when squeezed and by +0.06% when stretched, so d ln m/d ln V is 0.04.", "A slope of under 1 eV in the volume is within the method's error, so even its sign is unsure.", "The remaining notes are on the crystal's structure and ground state.", "Its volume ends 5% smaller than in the measured structure from which it began. The calculation leaves out thermal and zero-point expansion."]}, "run_times": {"this_property": ["r²SCAN+rVV10 relaxation in a fixed cell, 9 runs (72 atoms, 60 k-points, spin-polarised): from 1.9 min (4 steps) to 12 min (8 steps) on 16 vCPUs, summing to 38 min.", "r²SCAN+rVV10 single point with band energies, 3 runs (72 atoms, 60 k-points, bands at 49 k-points, spin-polarised): 67 to 88 s each on 16 vCPUs (AMD EPYC), summing to 3.9 min.", "Together these used 11 vCPU-hours."]}}